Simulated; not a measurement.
{"formula": "AgAlSe2", "space_group": "P3m1", "property": "Bader charges", "method": {"name": "r²SCAN, with Bader's analysis of the density", "program": "our DFT code", "known_error": "In our tests on over 100 crystals, our DFT code's and VASP's mean charges of an element differed by 0.01 e in the median, and by about 0.3 e at most, in perchlorates, where our DFT code's match a calculation with all the electrons."}, "notes": ["Sites are numbered by element in the order of the structure's list, and are given only where an element's atoms differ by 0.05 e or more.", "A Bader charge is not an oxidation state: in a salt it's usually smaller, and in an alloy it also counts how the atoms share the space.", "Our own script averages the atoms' charges, and gives any maximum of the density on a bond between two like atoms of a non-metal or metalloid to those atoms.", "The remaining notes are on the crystal's structure and ground state.", "r²SCAN puts Cu's and Ag's filled d levels too high, so such a compound's gap is typically 0.6 to 1.1 eV too narrow, and can close."], "values": {"mean_charges_e": {"Ag": 0.37, "Al": 2.22, "Se": -1.29}, "charges_of_unlike_sites_e": {"Se1": -1.32, "Se2": -1.26}, "mean_basin_volumes_Å3": {"Ag": 22.9, "Al": 5.6, "Se": 28.6}}, "structure": {"cell": {"a": 3.724, "c": 7.131}, "sites": [["Ag", "1a", 0, 0, 0], ["Al", "1b", "1/3", "2/3", 0.4596], ["Se", "1a", 0, 0, 0.6438], ["Se", "1c", "2/3", "1/3", 0.2499]], "relaxed_in": "r²SCAN", "starting_structure": "a calculated one from the Alexandria database"}, "ground_state": {"method": "r²SCAN", "program": "our DFT code", "energy_above_hull_meV_per_atom": 96, "magnetic_order": "none"}, "notes_on_the_results": {"notes": ["The remaining notes are on the crystal's structure and ground state.", "The crystal lies 96 meV per atom above another structure of this formula, a measured one (COD 1509160) in space group I-42d."]}, "run_times": {"this_property": ["Our DFT code, r²SCAN single point with Bader charges (4 atoms, 576 k-points): 8 s on 4 vCPUs (AMD EPYC)."]}}